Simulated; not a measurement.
{"material": "Sr on AlSb(110)", "family": "semiconductors under one contact", "design": {"semiconductor": "AlSb", "face": "(110)", "contact": "Sr"}, "name": "Sr on AlSb(110)", "semiconductor": "AlSb", "semiconductor_face": "(110)", "contact": "Sr", "contact_structure": "fcc", "contact_space_group": "Fm-3m", "spin": "none, so any magnetic order is left out", "terminating_element": null, "segregated_element": null, "method": "Periodic cells of alternating semiconductor and contact, each with two interfaces and its own orientation of the contact, which takes the strain. The learned potential PET-MAD chose each cell's endings and arrangement. Our DFT code then relaxed all but the semiconductor's middle in r²SCAN (PAW, 480 eV). A barrier joins r²SCAN's Fermi level to the bulk's HSE06 band edges through the electrostatic potential in that middle, with spin–orbit coupling in the valence edge. It and the interface energy are means of the cell's two interfaces. The interface energy is against the bulk semiconductor and the strained contact, whose strain energy is the learned potential's, at the chemical potentials given, and against the pure element for any added atoms. A relaxation has settled once its forces are under 0.12 eV/Å and the next step promises under 0.03 eV, or once they are under 0.35 eV/Å and two steps have gained under 0.03 eV.", "check_against_measurements": {"summary": "The calculated electron barriers were compared with 84 published values, for cleanly laid metals and a few silicides on 16 semiconductors, and their difference between two semiconductors under one contact was 0.42 eV off (root mean square), or 0.38 eV without two partly finished cases. Diamond, SiC, GaN and ZnO were then set aside, as their barriers had been 0.6 to 1.2 eV off in separate checks of changing the contact, and on the other eleven it was 0.30 eV off, against 0.58 eV for predicting none, with barriers that were 0.16 eV too low on average, and nearly 0.4 eV on ZnS, ZnTe and CdTe. The difference between two contacts on one III–V crystal was worse than predicting none, and so was that between two nitrides or other such compounds on Si or Ge. On Ge, counting a later comparison, six of the seven contacts that were calculated under 0.35 eV measure 0.49 to 0.60. The ordered alloys, InAs, GaSb, AlSb, AlP, BP, BAs, BeTe, CdSe, the polar faces of CdS, compound contacts on any of these but Si and Ge, hole barriers, interface energies and the effect of changing the face are unchecked.", "properties": {"electron barrier": {"bar": "missed, with an error in a change of 0.42 eV, against a bar of 0.40 and 1.50 for predicting no change, once two partly finished cases are counted", "least_change_taken_as_resolved": "0.45 eV"}}, "failed": {"a barrier's change between two contacts on one III–V crystal": "an error in a change of 0.22 eV, against a bar of 0.40 and 0.17 for predicting no change", "a barrier's change between two nitrides or other such compounds on Si or Ge": "an error in a change of 0.36 eV, against a bar of 0.40 and 0.26 for predicting no change"}}, "notes": ["every interface is clean and at 0 K; the search lets the outer 3 to 4 Å of each crystal mix, which for a reactive metal can take up most or all of the contact, as that may be only 11 Å thick", "the search is short and can miss the lowest arrangement, and the barriers have no image lowering or band bending", "VASP supplied the band edges' small steps from the k-mesh to the true extrema, and the spin–orbit shift", "the k-mesh is shifted to leave out the zone's centre, so states at a band's very edge aren't sampled; a negative barrier means that the Fermi level lies in the band, and its size is rough"], "caution": "Some of these results are doubtful; see the notes after them.", "electron_barrier_eV": 0.67, "hole_barrier_eV": 0.9, "hse06_band_gap_eV": 1.57, "interface_energy_J_per_m2": -1.79, "values_are": "means over the cells", "cells_without_a_result": 0, "barrier_standard_error_eV": 0.11, "barrier_standard_error_is": "from the difference between a cell's two interfaces", "chemical_potentials_against_the_elements_eV": {"Al": -0.27, "Sb": -0.27, "Sr": 0.0}, "cells": [{"contact_face": "(110)", "contact_strains_percent": [1.3, 1.3], "area_angstrom2": 81.0, "formula": "Al34Sb41Sr21", "electron_barrier_eV": 0.67, "hole_barrier_eV": 0.91, "interface_energy_J_per_m2": -1.78, "rough_electron_barriers_at_the_semiconductors_upper_and_lower_faces_from_the_field_in_its_middle_eV": [0.87, 0.46], "k_mesh": [4, 4, 1], "largest_force_eV_per_angstrom": 0.056, "relaxation_settled": true, "thickest_mixed_layer_angstrom": 5.0, "contact_atoms": 21, "contact_atoms_over_3.6_angstrom_from_the_semiconductors": 3, "structure_from_the_learned_potential": {"lattice_angstrom": [[4.37, 6.18, 0.0], [-8.74, 6.18, 0.0], [-0.469, 3.121, 39.731]], "species": ["Sr", "Sb", "Sb", "Sr", "Sb", "Sr", "Sr", "Sb", "Al", "Sr", "Sr", "Al", "Sb", "Al", "Sb", "Sb", "Al", "Sb", "Sb", "Sb", "Al", "Al", "Al", "Al", "Al", "Al", "Sb", "Sb", "Sb", "Al", "Al", "Al", "Sb", "Sb", "Sb", "Al", "Al", "Al", "Sb", "Sb", "Sb", "Al", "Al", "Al", "Sb", "Sb", "Sb", "Al", "Al", "Al", "Sb", "Sb", "Sb", "Al", "Al", "Al", "Sb", "Sb", "Sb", "Al", "Al", "Al", "Sb", "Sb", "Sb", "Sb", "Sb", "Al", "Al", "Al", "Sb", "Al", "Al", "Sb", "Sb", "Sb", "Al", "Sr", "Sr", "Sr", "Sr", "Sr", "Sr", "Sb", "Sb", "Sb", "Sb", "Sr", "Sr", "Sr", "Sr", "Sr", "Sr", "Sr", "Sr", "Sr"], "cartesian_positions_angstrom": [[-2.462, 4.437, -17.79], [-3.974, 7.518, -17.867], [-4.306, 3.201, -15.642], [2.549, 7.064, -15.85], [0.034, 4.484, -15.735], [-6.078, 8.572, -15.435], [-2.138, 7.133, -14.977], [-4.059, 11.047, -14.46], [-2.128, 3.852, -13.979], [-5.378, 4.817, -12.986], [1.239, 4.827, -12.685], [-4.097, 9.202, -12.404], [2.261, 7.909, -12.284], [-8.649, 6.418, -12.194], [-6.422, 7.906, -12.159], [-1.781, 7.981, -11.943], [-2.197, 5.361, -11.725], [-4.39, 10.904, -10.005], [-4.181, 4.699, -9.838], [-0.188, 4.602, -9.804], [-6.608, 9.265, -9.825], [-2.214, 2.856, -9.785], [-2.098, 9.405, -9.74], [-0.059, 6.154, -7.629], [-4.307, 6.211, -7.629], [-4.351, 12.347, -7.641], [-6.534, 7.717, -7.673], [-2.163, 7.79, -7.646], [2.164, 7.6, -7.605], [-2.185, 9.27, -5.463], [-6.555, 9.27, -5.463], [-2.185, 3.09, -5.463], [-4.37, 4.635, -5.463], [-4.37, 10.816, -5.463], [0.0, 4.635, -5.463], [-4.37, 6.18, -3.278], [-4.37, 12.361, -3.278], [0.0, 6.18, -3.278], [-2.185, 7.725, -3.278], [-6.555, 7.725, -3.278], [2.185, 7.725, -3.278], [-2.185, 9.27, -1.092], [-6.555, 9.27, -1.092], [-2.185, 3.09, -1.092], [-4.37, 4.635, -1.092], [-4.37, 10.816, -1.092], [0.0, 4.635, -1.092], [-4.37, 6.18, 1.092], [-8.74, 6.18, 1.092], [0.0, 6.18, 1.092], [-2.185, 7.725, 1.092], [-6.555, 7.725, 1.092], [2.185, 7.725, 1.092], [-2.185, 9.27, 3.278], [-6.555, 9.27, 3.278], [-2.185, 3.09, 3.278], [-4.37, 4.635, 3.278], [-4.37, 10.816, 3.278], [0.0, 4.635, 3.278], [-4.37, 6.18, 5.463], [-8.74, 6.18, 5.463], [0.0, 6.18, 5.463], [-2.185, 7.725, 5.463], [-6.555, 7.725, 5.463], [2.185, 7.725, 5.463], [-4.424, 4.533, 7.532], [0.148, 4.531, 7.554], [-2.14, 3.133, 7.613], [-6.201, 9.115, 7.721], [-2.399, 9.209, 7.716], [-4.352, 11.06, 7.9], [0.006, 7.144, 8.417], [-4.359, 7.147, 8.378], [-2.188, 7.587, 9.983], [-2.21, 1.816, 9.946], [-6.393, 7.758, 10.178], [-4.334, 12.44, 10.399], [1.326, 4.776, 10.576], [-4.884, 4.235, 10.688], [-2.06, 6.997, 13.308], [-6.553, 7.054, 13.314], [-1.717, 2.426, 13.171], [-4.823, 10.641, 13.514], [0.556, 4.953, 13.769], [-4.67, 3.778, 13.874], [-4.358, 8.082, 15.464], [-0.229, 0.676, 15.75], [1.56, 3.371, 16.504], [0.728, 7.319, 16.299], [-5.846, 5.17, 16.53], [-1.907, 4.092, 19.015], [-3.72, 8.234, 18.548], [4.205, 6.252, 18.995], [-5.478, 4.664, 20.925], [1.66, 1.991, 22.295], [0.659, 6.642, 20.72]]}, "structure_relaxed_in_r2scan": {"lattice_angstrom": [[4.37, 6.18, 0.0], [-8.74, 6.18, 0.0], [-0.672, 4.009, 39.757]], "species": ["Sr", "Sb", "Sb", "Sr", "Sb", "Sr", "Sr", "Sb", "Al", "Sr", "Sr", "Al", "Sb", "Al", "Sb", "Sb", "Al", "Sb", "Sb", "Sb", "Al", "Al", "Al", "Al", "Al", "Al", "Sb", "Sb", "Sb", "Al", "Al", "Al", "Sb", "Sb", "Sb", "Al", "Al", "Al", "Sb", "Sb", "Sb", "Al", "Al", "Al", "Sb", "Sb", "Sb", "Al", "Al", "Al", "Sb", "Sb", "Sb", "Al", "Al", "Al", "Sb", "Sb", "Sb", "Al", "Al", "Al", "Sb", "Sb", "Sb", "Sb", "Sb", "Al", "Al", "Al", "Sb", "Al", "Al", "Sb", "Sb", "Sb", "Al", "Sr", "Sr", "Sr", "Sr", "Sr", "Sr", "Sb", "Sb", "Sb", "Sb", "Sr", "Sr", "Sr", "Sr", "Sr", "Sr", "Sr", "Sr", "Sr"], "cartesian_positions_angstrom": [[-2.713, 4.702, -17.994], [-3.832, 7.787, -17.616], [-4.269, 3.216, -15.697], [2.653, 7.162, -15.981], [-0.052, 4.508, -15.908], [-6.155, 8.542, -15.446], [-2.096, 7.111, -14.944], [-4.113, 11.048, -14.422], [-2.146, 3.853, -14.014], [-5.433, 4.799, -13.015], [1.123, 4.834, -12.781], [-4.087, 9.136, -12.43], [2.246, 7.902, -12.256], [-8.651, 6.427, -12.192], [-6.413, 7.92, -12.164], [-1.759, 7.942, -11.91], [-2.241, 5.349, -11.758], [-4.366, 10.912, -10.002], [-4.182, 4.703, -9.838], [-0.155, 4.611, -9.818], [-6.583, 9.27, -9.842], [-2.191, 2.89, -9.794], [-2.103, 9.406, -9.75], [-0.048, 6.155, -7.642], [-4.315, 6.22, -7.636], [-4.357, 12.337, -7.663], [-6.543, 7.717, -7.654], [-2.158, 7.788, -7.632], [2.168, 7.622, -7.594], [-2.185, 9.27, -5.463], [-6.555, 9.27, -5.463], [-2.185, 3.09, -5.463], [-4.37, 4.635, -5.463], [-4.37, 10.816, -5.463], [0.0, 4.635, -5.463], [-4.37, 6.18, -3.278], [-4.37, 12.361, -3.278], [0.0, 6.18, -3.278], [-2.185, 7.725, -3.278], [-6.555, 7.725, -3.278], [2.185, 7.725, -3.278], [-2.185, 9.27, -1.092], [-6.555, 9.27, -1.092], [-2.185, 3.09, -1.092], [-4.37, 4.635, -1.092], [-4.37, 10.816, -1.092], [0.0, 4.635, -1.092], [-4.37, 6.18, 1.092], [-8.74, 6.18, 1.092], [0.0, 6.18, 1.092], [-2.185, 7.725, 1.092], [-6.555, 7.725, 1.092], [2.185, 7.725, 1.092], [-2.185, 9.27, 3.278], [-6.555, 9.27, 3.278], [-2.185, 3.09, 3.278], [-4.37, 4.635, 3.278], [-4.37, 10.816, 3.278], [0.0, 4.635, 3.278], [-4.37, 6.18, 5.463], [-8.74, 6.18, 5.463], [0.0, 6.18, 5.463], [-2.185, 7.725, 5.463], [-6.555, 7.725, 5.463], [2.185, 7.725, 5.463], [-4.561, 4.522, 7.515], [0.032, 4.518, 7.506], [-2.261, 3.107, 7.628], [-6.367, 9.192, 7.706], [-2.545, 9.031, 7.812], [-4.383, 10.995, 7.842], [-0.043, 7.159, 8.365], [-4.382, 7.049, 8.548], [-2.165, 7.386, 10.083], [-2.112, 1.724, 9.899], [-6.506, 7.866, 10.096], [-4.319, 12.351, 10.304], [1.043, 4.809, 10.588], [-4.596, 3.83, 10.636], [-2.005, 6.867, 13.42], [-6.418, 6.7, 13.155], [-1.579, 2.289, 13.169], [-4.927, 10.446, 13.338], [0.573, 4.827, 13.811], [-4.59, 3.664, 13.87], [-4.404, 7.98, 15.324], [-0.098, 0.401, 15.637], [1.593, 3.105, 16.565], [0.951, 7.155, 16.256], [-5.756, 5.153, 16.53], [-1.821, 3.997, 19.069], [-2.985, 7.863, 18.126], [3.998, 5.898, 18.904], [-5.422, 5.348, 20.976], [1.19, 2.566, 22.181], [0.341, 7.001, 20.743]]}}, {"contact_face": "(110)", "contact_strains_percent": [1.3, 1.3], "area_angstrom2": 54.0, "formula": "Al23Sb27Sr17", "electron_barrier_eV": 0.67, "hole_barrier_eV": 0.9, "interface_energy_J_per_m2": -1.8, "rough_electron_barriers_at_the_semiconductors_upper_and_lower_faces_from_the_field_in_its_middle_eV": [0.58, 0.75], "k_mesh": [4, 4, 1], "largest_force_eV_per_angstrom": 0.044, "relaxation_settled": true, "thickest_mixed_layer_angstrom": 3.7, "contact_atoms": 17, "contact_atoms_over_3.6_angstrom_from_the_semiconductors": 4, "structure_from_the_learned_potential": {"lattice_angstrom": [[4.37, 6.18, 0.0], [-4.37, 6.18, 0.0], [-0.03, 1.342, 41.622]], "species": ["Sb", "Sb", "Sr", "Sr", "Sr", "Sr", "Sb", "Al", "Sr", "Sb", "Al", "Al", "Sb", "Sb", "Al", "Sb", "Al", "Al", "Al", "Sb", "Sb", "Al", "Al", "Sb", "Sb", "Al", "Al", "Sb", "Sb", "Al", "Al", "Sb", "Sb", "Al", "Al", "Sb", "Sb", "Al", "Al", "Sb", "Sb", "Al", "Al", "Sb", "Sb", "Sb", "Sb", "Al", "Al", "Al", "Al", "Sb", "Sb", "Sr", "Sr", "Sr", "Sr", "Sb", "Sb", "Sr", "Sr", "Sr", "Sr", "Sr", "Sr", "Sr", "Sr"], "cartesian_positions_angstrom": [[-2.17, 8.548, -17.41], [2.163, 7.347, -17.425], [0.049, 11.025, -17.467], [-0.083, 4.835, -17.394], [-0.01, 1.728, -14.988], [0.019, 7.904, -14.876], [0.788, 11.044, -14.243], [-0.933, 4.707, -14.099], [2.057, 4.684, -13.599], [2.219, 7.692, -12.204], [-4.214, 6.228, -11.911], [-0.223, 6.205, -11.973], [-2.217, 7.984, -12.056], [0.062, 10.782, -9.817], [2.204, 9.166, -9.907], [-0.06, 4.653, -9.804], [-2.204, 9.362, -9.786], [0.023, 12.36, -7.639], [-0.019, 6.197, -7.62], [2.193, 7.699, -7.669], [-2.187, 7.755, -7.654], [-2.185, 9.27, -5.463], [-2.185, 3.09, -5.463], [0.0, 10.816, -5.463], [0.0, 4.635, -5.463], [0.0, 0.0, -3.278], [0.0, 6.18, -3.278], [-2.185, 7.725, -3.278], [2.185, 7.725, -3.278], [-2.185, 9.27, -1.092], [-2.185, 3.09, -1.092], [0.0, 10.816, -1.092], [0.0, 4.635, -1.092], [0.0, 0.0, 1.092], [0.0, 6.18, 1.092], [-2.185, 7.725, 1.092], [2.185, 7.725, 1.092], [2.185, 3.09, 3.278], [-2.185, 3.09, 3.278], [0.0, 10.816, 3.278], [0.0, 4.635, 3.278], [0.0, 0.0, 5.463], [0.0, 6.18, 5.463], [-2.185, 7.725, 5.463], [2.185, 7.725, 5.463], [-0.002, 10.817, 7.64], [-0.001, 4.637, 7.64], [-2.188, 9.255, 7.654], [2.182, 9.256, 7.654], [-0.007, 6.195, 9.824], [-0.008, 12.376, 9.823], [-2.195, 7.84, 9.983], [2.175, 7.845, 9.986], [2.179, 4.547, 11.525], [-2.193, 4.557, 11.538], [-0.005, 7.583, 12.697], [-0.018, 1.402, 12.697], [-0.018, 10.568, 14.061], [0.006, 4.389, 14.059], [-2.188, 5.953, 15.8], [2.183, 5.927, 15.882], [0.004, 9.18, 17.48], [-0.012, 3.009, 17.479], [-2.223, 6.159, 19.85], [2.159, 6.155, 20.024], [-0.047, 9.246, 21.805], [-0.032, 3.107, 21.82]]}, "structure_relaxed_in_r2scan": {"lattice_angstrom": [[4.37, 6.18, 0.0], [-4.37, 6.18, 0.0], [-0.044, 1.326, 41.624]], "species": ["Sb", "Sb", "Sr", "Sr", "Sr", "Sr", "Sb", "Al", "Sr", "Sb", "Al", "Al", "Sb", "Sb", "Al", "Sb", "Al", "Al", "Al", "Sb", "Sb", "Al", "Al", "Sb", "Sb", "Al", "Al", "Sb", "Sb", "Al", "Al", "Sb", "Sb", "Al", "Al", "Sb", "Sb", "Al", "Al", "Sb", "Sb", "Al", "Al", "Sb", "Sb", "Sb", "Sb", "Al", "Al", "Al", "Al", "Sb", "Sb", "Sr", "Sr", "Sr", "Sr", "Sb", "Sb", "Sr", "Sr", "Sr", "Sr", "Sr", "Sr", "Sr", "Sr"], "cartesian_positions_angstrom": [[-2.157, 8.544, -17.353], [2.178, 7.373, -17.397], [0.065, 11.039, -17.465], [-0.076, 4.873, -17.421], [-0.028, 1.741, -14.956], [0.053, 7.918, -14.867], [0.802, 11.045, -14.207], [-0.928, 4.777, -14.149], [2.072, 4.67, -13.669], [2.196, 7.646, -12.171], [-4.212, 6.22, -11.903], [-0.21, 6.173, -11.974], [-2.203, 7.966, -12.055], [0.069, 10.773, -9.805], [2.208, 9.145, -9.915], [-0.064, 4.638, -9.791], [-2.2, 9.351, -9.804], [0.021, 12.352, -7.646], [-0.022, 6.185, -7.63], [2.187, 7.696, -7.656], [-2.188, 7.754, -7.649], [-2.185, 9.27, -5.463], [-2.185, 3.09, -5.463], [0.0, 10.816, -5.463], [0.0, 4.635, -5.463], [0.0, 0.0, -3.278], [0.0, 6.18, -3.278], [-2.185, 7.725, -3.278], [2.185, 7.725, -3.278], [-2.185, 9.27, -1.092], [-2.185, 3.09, -1.092], [0.0, 10.816, -1.092], [0.0, 4.635, -1.092], [0.0, 0.0, 1.092], [0.0, 6.18, 1.092], [-2.185, 7.725, 1.092], [2.185, 7.725, 1.092], [2.185, 3.09, 3.278], [-2.185, 3.09, 3.278], [0.0, 10.816, 3.278], [0.0, 4.635, 3.278], [0.0, 0.0, 5.463], [0.0, 6.18, 5.463], [-2.185, 7.725, 5.463], [2.185, 7.725, 5.463], [-0.003, 10.82, 7.614], [-0.002, 4.641, 7.615], [-2.188, 9.261, 7.669], [2.183, 9.264, 7.668], [-0.005, 6.175, 9.809], [-0.005, 12.354, 9.807], [-2.19, 7.809, 9.962], [2.179, 7.815, 9.96], [2.18, 4.535, 11.543], [-2.19, 4.543, 11.556], [0.005, 7.548, 12.75], [-0.019, 1.368, 12.745], [-0.02, 10.564, 14.045], [0.01, 4.378, 14.047], [-2.188, 5.892, 15.804], [2.18, 5.893, 15.868], [-0.006, 9.19, 17.461], [-0.015, 3.015, 17.467], [-2.219, 6.188, 19.858], [2.171, 6.191, 19.999], [-0.047, 9.268, 21.828], [-0.026, 3.118, 21.844]]}}], "notes_on_the_results": {"notes": ["in cells 1 and 2 the two interfaces together are rich in the semiconductor's anions, as the search could choose among a face's endings and add atoms; a real contact with fewer to draw on could have another barrier", "the chemical potentials given are in the middle of the range that the two crystals allow; the search could add or remove atoms at those, as if from a reservoir, and the interface energy includes what that gained; had the two crystals been their only source, with pure elements left over, the same cells would give about −1.6 J/m², or less if those elements reacted in turn", "in all of its cells the two crystals have mixed, so the interface isn't abrupt: the barrier there is that of the mixed layer found, and not of the contact's own crystal and face, and the interface energy includes the heat of that reaction, as far as this thin cell and short search let it go"]}, "run_times": ["structure search with the learned potential PET-MAD, 2 runs (67 to 96 atoms): 169 to 390 s each on 16 vCPUs (AMD EPYC).", "r²SCAN relaxation in our DFT code, 2 runs (67 to 96 atoms): 45 to 229 s each on 16 vCPUs (AMD EPYC).", "r²SCAN single point in our DFT code (96 atoms): 372 s on 16 vCPUs (AMD EPYC).", "r²SCAN single point in our DFT code (67 atoms): 61 s on 16 vCPUs (AMD EPYC)."]}